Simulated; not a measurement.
{"formula": "Cs2USBr5", "space_group": "I4mm", "property": "refractive index and optical absorption", "method": {"name": "r²SCAN+U by independent particles, moved to HSE06's gap, without excitons, local fields, phonons or spin–orbit coupling", "program": "dft", "known_error": "We have no test on magnets, and in our tests on 54 other crystals with direct gaps over 1.2 eV, it missed the refractive index measured below the gap by 3% on average."}, "notes": ["In a magnet one shift for all transitions is crude, and those within an ion's own shell, which colour many such crystals, are missing. With uranium, spin–orbit coupling could lower the edge by anything from almost nothing to about 1.2 eV, and no value from this spectrum is corrected for that. If p, d or f levels of uranium form a band edge, spin–orbit coupling mixes them, which can brighten a weak or forbidden transition, though not one that parity forbids, and can shrink the spread between polarisations. r²SCAN+U misplaces the f levels of uranium, so the transitions from or to them are unreliable.", "Spin–orbit coupling, which is left out, splits a partly filled f shell, and may change the gap and this spectrum markedly.", "The onsets share the error of HSE06's gap. We have no test on such magnets, and in our tests on four magnetic dioxides of actinides HSE06 missed the measured gap by 0.3 eV on average.", "The remaining notes are on the crystal's structure and ground state.", "The ground state's moments on uranium are the spins alone, without the orbital moments that spin–orbit coupling brings. The real moments on uranium, and their order, may be quite different, or they may vanish.", "In our tests on UO₂, CeO₂ and CeF₃, the gap in r²SCAN+U was about 1 to 3 eV too narrow (against the measured gaps in Chen and Kaltsoyannis, J. Phys. Chem. C 126, 11426, 2022; Lukens et al., Chemical Science, 2023; and Itoh et al., Journal of Luminescence, 2009).", "With spin–orbit coupling a gap in r²SCAN+U is usually too narrow, so it needn't be nearer the real one than the gap without.", "r²SCAN+U can choose the wrong magnetic order, or give one to a crystal that really has none."], "values": {"refractive_index_at_long_wavelengths": 1.88, "electronic_permittivity": 3.53, "refractive_index_at_589_nm": 1.96, "refractive_index_at_589_nm_by_polarisation": {"across c": 1.91, "along c": 2.05}, "birefringence_at_long_wavelengths": 0.111, "birefringence_at_589_nm": 0.147, "abbe_number": 13, "onset_of_direct_absorption_at_1_per_μm_eV": 2.94, "onset_above_band_gap_eV": 0.14, "onset_of_direct_absorption_at_10_per_μm_eV": 3.59, "direct_absorption_at_589_nm_per_μm": 0, "efficiency_of_an_ideal_solar_cell_0.5_μm_thick_by_direct_absorption_percent": 5.2}, "structure": {"cell": {"a": 7.82, "c": 11.105}, "sites": [["Cs", "4b", 0, 0.5, 0], ["U", "2a", 0, 0, 0.2391], ["S", "2a", 0, 0, 0.0244], ["Br", "2a", 0, 0, 0.4885], ["Br", "8c", 0.2499, 0.2499, 0.2504]], "relaxed_in": "r²SCAN+U (U = 1 eV on uranium)", "starting_structure": "a calculated one from the Alexandria database"}, "ground_state": {"method": "r²SCAN+U", "program": "dft", "energy_above_hull_meV_per_atom": 65, "magnetic_order": "antiferromagnetic"}, "notes_on_the_results": {"notes": ["Every transition is moved up by 1.04 eV, which makes the least direct gap 2.88 eV, as in HSE06. The band gap in HSE06 is 2.80 eV, and without phonons nothing is absorbed between the two.", "The transition across r²SCAN+U's least direct gap is forbidden or nearly so: its Kane energy 2|p|²/m is under 0.01 eV. The first transition at that point whose mean Kane energy is 1 eV or more lies 2.67 eV higher.", "Some polarisation reaches 1 per μm at 2.90 eV, and at 3.03 eV all of them do, a spread of 0.13 eV. By axis, it is first reached at 3.03 eV across c and 2.90 eV along c.", "Up to 10 eV, the mean ε₂, smoothed by 0.1 eV, has 5 peaks, of which the lowest in energy and the most prominent are 1.9 at 3.7 eV, 1.7 at 4.4 eV, 2.4 at 5.6 eV and 2.8 at 7.0 eV.", "Sunlight (AM1.5G) offers 3.1 mA/cm² above the band gap of 2.80 eV, of which a film 500 nm thick on a mirror, with no reflection at its front, absorbs 2.2 by direct transitions. With only the radiative loss of a perfect absorber with that gap, a film's efficiency would be 5.2%.", "The remaining notes are on the crystal's structure and ground state.", "The spins lie 7.8 Å or more apart and hardly couple, so they would be paramagnetic at all but the lowest temperatures."]}, "run_times": {"this_property": ["HSE06 single point with band energies, 2 runs (18 atoms, 18 k-points, bands at 6 k-points, spin-polarised): 5.6 to 8.2 min each on 32 vCPUs (Intel Xeon).", "PBEsol+U single point, 2 runs (18 atoms, 4 k-points, spin-polarised): 22 to 31 s each on 4 vCPUs (Intel Xeon).", "PBEsol+U search for the lowest filling of the orbitals (18 atoms, 4 k-points, spin-polarised, light settings): 38 s on 4 vCPUs (Intel Xeon).", "r²SCAN+U single point with independent-particle optics, 2 runs (18 atoms, 64 k-points, spin-polarised): 91 s (1 k-point for the optics, 62 empty bands) and 24 min (138 empty bands, k·p interpolation between the k-points) on 16 vCPUs (Intel Xeon).", "Together these used 14 vCPU-hours."]}}